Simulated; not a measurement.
{"film": "amorphous In–Ga–Zn oxide (In:Ga:Zn = 1:4:1)", "defect": "an added H₂ molecule", "series": "H₂ molecules in amorphous In–Ga–Zn oxide (In:Ga:Zn = 1:4:1), from site to site", "method": "Plane-wave PAW DFT in our DFT code, at the one k-point (¼, ¼, ¼) and at the film's own fixed lattice. r²SCAN found the structures, with the middle of a smooth cutoff at 330 eV in the searches and then at 540 eV. HSE06, DD-PBE0 and HISS are single points at those structures, at 510 eV. DD-PBE0 has 1/ε∞ = 0.294 of exact exchange, by the film's calculated ε∞, and HISS is a double range-separated hybrid. An even number of electrons was relaxed without spin, and then tested for a lower magnetic state in r²SCAN, but in the hybrids only at saddles with a narrow gap. \"HSE06, relaxed\" is no single point, but has each structure converged again in HSE06. At each charge DFT relaxed starting structures about the site, and for a full shell that stayed there a learned potential proposed more. The lowest form at the site was taken, which needn't be the lowest in the cell. Where hops were searched, it then settled, step by step, into any lower minimum that it reaches with its electrons kept, either over less than 0.2 eV or, if that minimum is no hop away, by a way no higher than its lowest hop. Values are for the settled form unless they say otherwise. Only intact H₂ was searched, and a split pair may lie lower. Its turning is treated as a harmonic vibration, which is crude in a wide void. A formation energy has the Fermi level at the conduction edge, counts O from ½O₂ and H from ½H₂ at rest, and has Kumagai and Oba's correction for a charge's images. A level (q/q′) is the Fermi level at which those charges tie. Levels are counted from the same method's conduction edge in the perfect cell, with its atoms at rest, so a negative one is in the gap and a positive one in the band. That edge is at Γ, from a 2×2×2 mesh. Electrons that spread over more than a quarter of the atoms are the band's, and give no value. Atoms' shares and charges, lengths and harmonic wavenumbers are r²SCAN's. A free energy adds the ideal gas and three modes for each atom that comes or goes, and no other change in the film's vibrations or edges. To see whether the glass itself had relaxed, each full shell's form was undone, with any missing O put back in the best of up to 25 holes. A form one hop away wasn't, and may include such a gain. It's the end of one of the lowest few hops, and others may end lower. In, Ga and Zn count as bonded to O within 2.65, 2.35 and 2.5 Å, and to H within 2.45, 2.2 and 2.25. A bond to O is broken or made if it passes that by 0.15 Å on both sides. Coordinates are in Å from the O, the vacant site, the H or the middle of two H.", "film's_making": "The film is modelled by 8 cubic, periodic and stoichiometric cells of 174 atoms, with no surface and no hydrogen of their own. A learned potential cooled each from a melt, at 10 K/ps from 1,900 to 700 K, at no pressure. r²SCAN relaxed the cells to zero pressure, though a cube keeps a shear stress of about 1 GPa, and aged them: it put a vacancy (neutral, and +2) or a proton at each O, or a hydride beside each metal atom, relaxed, undid that and relaxed again, and kept any form that was over 0.04 eV lower with no O–O or metal–metal bond. A wider search can still find lower ones. A sputtered or ALD film isn't made so, and its structure may differ.", "known_errors": "At 34 sites r²SCAN's search was repeated with twice the effort and another seed. Of their 60 forms, 49 kept their energy within 0.05 eV. Seven came out lower, by up to 0.4 eV (about 30% of r²SCAN's gap), and four higher, by up to 0.75. Forms in five compositions were relaxed again in cells eight times as large, in r²SCAN at the lower cutoff and with no new search. Some bare vacancies then gave their electrons to the band, and fell by 0.4 to 1.5 eV (30% of r²SCAN's gap or more), so the small cell can hold forms that a film wouldn't. They were all three neutral ones whose filled level lay within 0.3 eV of the conduction edge, three of 13 from there to 0.7, and seven of nine at +1 within 0.6, but none of 13 deeper forms. With electrons kept at the defect, 39 levels moved by 0.05 eV (root mean square; 4% of that gap), and 81 formation energies by 0.06, but 20 others, in which more than five atoms move over 0.5 Å, by 0.18 (15%). At the same structures, 16 r²SCAN levels differed in VASP by 0.04 eV, and 40 formation energies by 0.07 (root mean squares; 3 and 5% of the gap). From each method's conduction edge, 29 levels lay on average 0.57 eV higher in r²SCAN than in the RPA with G₀W₀'s edge, and 0.40 higher in HSE06 (19 and 14% of G₀W₀'s gap). DD-PBE0's and HISS's differed from the RPA's by 2 and 5% of it (root mean squares), though their gaps are 17% wider.", "lab_check": "We found no measured energy of H₂ in such a film, so that is unchecked. In crystalline ZnO, r²SCAN's harmonic H–H stretch was 1.4% under the one that measured lines imply.", "cell": {"atoms": "In12 Ga48 Zn12 O102", "side_Å": 12.91, "film's_density_g/cm³": 5.53}, "site": "cell 1, site 92, an O that was chosen beside its cell's widest void", "cell's_gap_eV": {"r²SCAN": 2.08, "HSE06": 3.2, "DD-PBE0": 4.34, "HISS": 4.18, "HSE06, relaxed": 3.25}, "charges": [{"charge": "0", "starting_structures": "33, of which 6 went to another place or bonding", "hydrogen_is": "H₂", "hydrogen": [{"nearest_O_Å": 2.37, "other_H_Å": 0.744, "Bader_charge_e": 0.0}, {"nearest_O_Å": 2.535, "other_H_Å": 0.744, "Bader_charge_e": -0.01}], "from_the_chosen_site_Å": 2.86, "film's_change": {"furthest_move": "O by 0.13 Å"}, "atoms_within_3.5_Å_xyz": "H -0.06 -0.13 0.34; H 0.06 0.13 -0.34; O 2.57 0.28 -0.66; O 0.04 -0.02 2.71; O -1.26 -2.45 -0.24; Zn 0.40 1.78 2.22; O -2.72 0.73 0.61; O -1.93 -0.38 -2.16; O -0.35 2.79 0.82; In -2.81 -1.08 -0.27; O 0.48 1.15 -2.78; O 0.96 -1.62 -2.47; Ga 2.45 -1.39 -1.37; Ga -2.05 2.41 0.33; Ga -1.35 1.39 -2.59; Zn 2.07 1.79 -1.80; Ga -0.35 -2.76 -1.79; O 2.32 1.71 1.83", "H's_wavenumbers_cm⁻¹": [4368, 462, 408, 388, 286, 265], "formation_energy_eV": {"r²SCAN": 0.11, "HSE06": 0.23, "DD-PBE0": 0.21, "HISS": 0.17, "HSE06, relaxed": 0.23}, "to_add_for_a_free_energy_eV": {"for its H, against 0.05 bar of H₂": {"100 °C": 0.57, "250 °C": 0.77, "400 °C": 0.97}}}], "note_on_the_runs": "A run of rough relaxations has up to four, with the time of all and the steps of the longest.", "run_times": ["rough r²SCAN relaxations of a search, in our DFT code, 10 runs (174 to 176 atoms): 56 to 704 s each on 4 vCPUs (AMD EPYC, Intel Xeon).", "relaxations with a learned potential, and not DFT (176 atoms): 6 s on one shared H100.", "r²SCAN relaxation and single point, in our DFT code (176 atoms): 256 s on 8 vCPUs (Intel Xeon).", "single points in HSE06, DD-PBE0, HISS, with the search for lower states, in our DFT code (176 atoms): 42 s on one H100.", "HSE06 relaxation and single point, in our DFT code (176 atoms): 24 s on one H100.", "r²SCAN force constants by finite differences, in our DFT code (176 atoms): 294 s on 8 vCPUs (AMD EPYC).", "the molecule H₂ in each method, in our DFT code (2 atoms): 68 s on one H200.", "rough r²SCAN relaxations of a search, in our DFT code (174 atoms): 8 s on one H200.", "r²SCAN relaxation and single point, in our DFT code (174 atoms): 13 s on one H100.", "single points in HSE06, DD-PBE0, HISS, with the search for lower states, in our DFT code (174 atoms): 50 s on one H200.", "HSE06 relaxation and single point, in our DFT code (174 atoms): 20 s on one H200.", "single points in r²SCAN, HSE06, DD-PBE0, HISS, with the search for lower states, in our DFT code (174 atoms): 117 s on one H200.", "single points in HSE06, with the search for lower states, in our DFT code (174 atoms): 35 s on one H200."]}